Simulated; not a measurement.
{"formula": "C11H11CdN3O8", "space_group": "P-1", "property": "effective masses", "method": {"name": "r²SCAN+rVV10 without spin–orbit coupling or phonons, as the bare bands' conductivity masses, averaged over each edge's carriers at 300 K", "program": "The DFT code and BoltzTraP2 26.3.1"}, "notes": ["A carrier's mass is the harmonic mean over directions.", "The distance to the next band is the least at one k-point, among the states within 0.1 eV of the edge.", "A density-of-states mass gives the effective density of states at 300 K, and can lie under the conductivity mass where a band isn't parabolic.", "Values are capped at 50 mₑ. A heavier mass is only rough, and the interpolation's noise can make it far too light.", "Coordinates of k are in the reciprocal axes of the conventional cell.", "The remaining notes are on the crystal's structure and ground state.", "The gap in r²SCAN+rVV10 is typically 20 to 30% too narrow, by our tests."], "caution": "Some of these results are doubtful; see the notes after them.", "structure": {"cell": {"a": 8.944, "b": 9.408, "c": 9.417, "alpha": 115.02, "beta": 103.81, "gamma": 101.1}, "sites": [["Cd", "2i", 0.0336, 0.1915, 0.4623], ["C", "2i", 0.1176, 0.9138, 0.2826], ["C", "2i", 0.1411, 0.6769, 0.0425], ["C", "2i", 0.1487, 0.434, 0.7934], ["C", "2i", 0.1916, 0.7822, 0.215], ["C", "2i", 0.2083, 0.5524, 0.9783], ["C", "2i", 0.3153, 0.7686, 0.3255], ["C", "2i", 0.3008, 0.7562, 0.6918], ["C", "2i", 0.3287, 0.5348, 0.0881], ["C", "2i", 0.3408, 0.0186, 0.776], ["C", "2i", 0.3816, 0.6453, 0.2588], ["C", "2i", 0.4889, 0.0038, 0.8341], ["O", "2i", 0.0419, 0.4525, 0.6941], ["O", "2i", 0.0488, 0.9636, 0.1879], ["O", "2i", 0.1291, 0.9738, 0.4341], ["O", "2i", 0.1372, 0.3691, 0.3728], ["O", "2i", 0.2046, 0.3159, 0.743], ["O", "2i", 0.217, 0.1729, 0.1092], ["O", "2i", 0.4053, 0.2464, 0.4907], ["O", "2i", 0.4651, 0.5042, 0.6768], ["N", "2i", 0.2242, 0.8629, 0.6879], ["N", "2i", 0.4611, 0.8382, 0.7801], ["N", "2i", 0.5133, 0.6302, 0.3724], ["H", "2i", 0.0476, 0.6912, 0.9575], ["H", "2i", 0.0634, 0.4208, 0.3343], ["H", "2i", 0.1451, 0.1427, -0.0021], ["H", "2i", 0.1637, 0.0841, 0.1273], ["H", "2i", 0.177, 0.315, 0.2821], ["H", "2i", 0.2465, 0.6228, 0.6295], ["H", "2i", 0.3098, 0.1276, 0.7887], ["H", "2i", 0.3583, 0.8527, 0.4594], ["H", "2i", 0.381, 0.4378, 0.0411], ["H", "2i", 0.3914, 0.9054, 0.0887], ["H", "2i", 0.4495, 0.2104, 0.1964]], "relaxed_in": "r²SCAN+rVV10", "starting_structure": "a measured one from the Crystallography Open Database"}, "values": {"electron_mass_mₑ": 21, "electron_masses_by_direction_mₑ": {"at 6° from c": 8.0, "at 9° from a": "over 50", "at 5° from the normal to the ac plane": "over 50"}, "electron_density_of_states_mass_mₑ": 14, "effective_density_of_conduction_states_at_300_K_per_cm3": 1.2e+21, "conduction_bottom_at": "zone-boundary point k = (0.5, 0, 0)", "distance_to_the_next_conduction_band_eV": 0.0, "hole_mass_mₑ": 28, "hole_masses_by_direction_mₑ": {"at 4° from c": 12, "at 21° from [111]": "over 50", "at 10° from [1−10]": "over 50"}, "hole_density_of_states_mass_mₑ": 12, "effective_density_of_valence_states_at_300_K_per_cm3": 1.1e+21, "valence_top_at": "zone-boundary point k = (0.5, 0.5, −0.5)", "distance_to_the_next_valence_band_eV": 0.03}, "ground_state": {"method": "r²SCAN+rVV10", "program": "dft", "energy_above_hull_meV_per_atom": 261, "magnetic_order": "none"}, "notes_on_the_results": {"notes": ["Electrons, whose edge lies at the zone-boundary point k = (0.5, 0, 0): 7.98 mₑ at 6° from c, 71 at 9° from a and 360 at 5° from the normal to the ac plane, with a harmonic mean of 21.1. Their density-of-states mass, with all bands and valleys, is 13.5 mₑ. At the edge's own wavevector, the next band lies 0.15 eV higher. Among the states within 0.1 eV of the edge, that vertical distance falls to zero.", "Holes, whose edge lies at the zone-boundary point k = (0.5, 0.5, −0.5): 11.6 mₑ at 4° from c, 64 at 21° from [111] and 150 at 10° from [1−10], with a harmonic mean of 27.7. Their density-of-states mass, with all bands and valleys, is 12.4 mₑ. At the edge's own wavevector, the next band lies 0.17 eV lower. Among the states within 0.1 eV of the edge, that vertical distance falls to about 0.03 eV.", "The remaining notes are on the crystal's structure and ground state.", "Its volume ends 7% smaller than in the measured structure from which it began. The calculation leaves out thermal and zero-point expansion."], "on_the_method": {"known_error": "We have no test on bands as narrow as its electrons' and holes', whose masses depend strongly on the functional, and whose real carriers often hop as small polarons."}}, "run_times": {"this_property": ["r²SCAN+rVV10 single point with band energies, 5 runs (68 atoms, 18 k-points): from 10 s (bands at 1 k-point) to 68 s (bands at 320 k-points) on 16 vCPUs, summing to 3.4 min.", "BoltzTraP2, band interpolation and Boltzmann transport (68 atoms, 4 bands, 154 irreducible k-points): 2 s on 4 vCPUs (AMD EPYC).", "Together these used 55 vCPU-minutes."]}}